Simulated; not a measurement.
{"formula": "La2AuGaTe5", "space_group": "Cmc2_1", "property": "Mössbauer parameters", "of": {"nucleus": "197Au"}, "method": {"name": "r²SCAN+rVV10", "program": "dft", "known_error": "Those of linear gold(I) were 11 to 38% too small, and those of square-planar gold(III) up to 1.9 mm/s off, most of all where the measured one is near zero."}, "notes": ["Spin–orbit coupling is left out, which can move the gradients at and beside Au and Te. In our tests it moved some heavy elements' by next to nothing, and Bi's in Bi₂Se₃ by over half.", "The remaining notes are on the crystal's structure and ground state.", "The ground state's band edges weren't searched for again with spin–orbit coupling, so its gap with that may be too wide. The ground state's two gaps alone don't show whether spin–orbit coupling has inverted the bands.", "Without spin–orbit coupling, a narrow gap in r²SCAN+rVV10 of a compound of Sb, Te, Hg or Tl can be too wide as well as too narrow.", "With spin–orbit coupling a gap in r²SCAN+rVV10 is usually too narrow, unless the bands are inverted, so it needn't be nearer the real one than the gap without."], "structure": {"cell": {"a": 4.426, "b": 19.579, "c": 12.845}, "sites": [["La", "4a", 0, 0.114, 0], ["La", "4a", 0, 0.1289, 0.3815], ["Au", "4a", 0, 0.2633, 0.5604], ["Ga", "4a", 0, 0.4201, 0.2217], ["Te", "4a", 0, 0.0428, 0.616], ["Te", "4a", 0, 0.3102, 0.0372], ["Te", "4a", 0, 0.3103, 0.3393], ["Te", "4a", 0, 0.3696, 0.689], ["Te", "4a", 0, 0.4986, 0.3962]], "relaxed_in": "r²SCAN+rVV10", "starting_structure": "a calculated one from the Alexandria database"}, "values": {"sites": {"Au": {"isomer_shift_mm_per_s": null, "quadrupole_splitting_mm_per_s": 2.9, "Vzz_1e21_V_per_m2": 27.3, "asymmetry": 0.1, "Vzz_axis": "at 79° to its shortest bond (to Te)"}}}, "ground_state": {"method": "r²SCAN+rVV10", "program": "dft", "energy_above_hull_meV_per_atom": 74, "magnetic_order": "none"}, "notes_on_the_results": {"notes": ["The parameters are for atoms at rest. Velocities are for the γ ray of 77.3 keV. The splitting has the sign of eQVzz, for the ground level's tabulated quadrupole moment Q of +547 mb (Stone, IAEA, INDC(NDS)-0833, 2021).", "At Au the isomer shift comes out as +1.29 mm/s.", "By Löwdin's projections in the DFT code, Au's d orbitals hold 9.70 electrons, and dxy + dx²−y² − (dxz + dyz)/2 − dz² is −0.07, with z along the axis of Vzz. These counts move charge from anions to cations, so they compare only between sites with like neighbours, and to about 0.03 electron. A positive imbalance makes Vzz more positive, but uneven p orbitals, which aren't counted, often outweigh it.", "The isomer shift is against a source in Pt, from the density at the nucleus by a straight line that is fitted to the measured shifts of 12 sites. It misses those by nearly a fifth of their range, so the shift isn't given as a value."]}, "run_times": {"this_property": ["r²SCAN+rVV10 single point with electric field gradients (18 atoms, 80 k-points): 2.0 min on 4 vCPUs (Intel Xeon).", "r²SCAN+rVV10 single point (18 atoms, 80 k-points): 39 s on 16 vCPUs (AMD EPYC).", "Together these used 18 vCPU-minutes."]}}